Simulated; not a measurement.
{"formula": "TlInP2Se6", "space_group": "P-1", "property": "an insulator's quasiparticle gap, as photoemission measures it", "method": {"name": "G₀W₀, starting from the crystal as relaxed in r²SCAN+rVV10", "program": "dft", "settings": {"start": "r²SCAN"}, "as_run": ["G₀W₀ from r²SCAN, by the DFT code, on the structure that r²SCAN+rVV10 relaxed in the DFT code, with the screening's full dependence on frequency and without spin–orbit coupling or phonons."], "by_quantity": ["band gap, least direct gap: G₀W₀ from r²SCAN"], "in_general": "One step of many-body perturbation theory corrects a starting functional's band edges for screened exchange and correlation. Excitons, phonons and spin–orbit coupling, which usually lower absorption edges, are left out. Started from r²SCAN it averaged 0.1 eV above 24 simple solids' measured gaps, and started from HSE06 0.3, scattering by 0.2. From r²SCAN, shallow filled d levels left gaps too narrow, by 1.4 eV in CuCl and 0.5 in ZnO, probably partly because our basis is incomplete. The DFT code calculates the quasiparticle levels. Our own scripts extrapolate them in plane waves and k-points, interpolate the corrections onto the crystal's denser bands, and for heavy atoms may estimate spin–orbit coupling from its effect in r²SCAN."}, "notes": ["G₀W₀ from r²SCAN, by the DFT code, on the structure that r²SCAN+rVV10 relaxed in the DFT code, with the screening's full dependence on frequency and without spin–orbit coupling or phonons."], "caution": "Some of these results are doubtful; see the notes after them.", "values": {"band_gap_by_G₀W₀_from_r²SCAN_in_eV": 2.48, "least_direct_gap_by_G₀W₀_from_r²SCAN_in_eV": 2.6, "excess_of_the_least_direct_gap_over_the_band_gap_by_G₀W₀_from_r²SCAN_in_eV": 0.11}, "structure": {"cell": {"a": 6.47, "b": 7.585, "c": 12.169, "alpha": 100.61, "beta": 93.65, "gamma": 113.3}, "sites": [["Tl", "2i", 0.185, 0.3244, 0.0385], ["In", "2i", 0.293, 0.0689, 0.5919], ["P", "2i", 0.0689, 0.6562, 0.2958], ["P", "2i", 0.1996, 0.9485, 0.2458], ["Se", "2i", 0.0545, 0.2848, 0.5383], ["Se", "2i", 0.0944, 0.9788, 0.7758], ["Se", "2i", 0.2003, 0.5556, 0.8321], ["Se", "2i", 0.3292, 0.9146, 0.0897], ["Se", "2i", 0.3585, 0.5775, 0.3152], ["Se", "2i", 0.4685, 0.1587, 0.3898]], "relaxed_in": "r²SCAN+rVV10", "starting_structure": "a measured one from the Crystallography Open Database"}, "notes_on_the_results": {"notes": ["Band gap by G₀W₀: 2.48 eV, indirect, from the zone-boundary point k = (0, 0.5, 0) to a point near k = (0, −0.09, 0.4). The least direct gap is 2.60 eV, at a point near k = (−0.46, 0.35, 0.39). In r²SCAN+rVV10 the valence-band top is at a point near k = (0.43, −0.39, 0.52), where G₀W₀'s band is too near its own top to tell which is higher. Here k is in the reciprocal axes of the conventional cell.", "In r²SCAN without rVV10, G₀W₀'s two edge states lie 1.80 eV apart. With bare exact exchange in place of r²SCAN's exchange and correlation they would lie 7.2 eV apart, so screening takes back 4.8 eV. The quasiparticles' weights Z are 0.76 at the top and 0.78 at the bottom.", "Convergence: 12 k-points, with the screening and the empty bands cut off at 100 eV, give an unconverged 2.45 eV. Extrapolating the mesh, from 6 and 12 points, changes that by 0.00 eV. Extrapolating the basis, by runs with harder PAW files and cutoffs of up to 260 eV on a coarser mesh, and by a remainder that is fitted to higher cutoffs in small cells, changes it by +0.04 eV. An edge lies between the mesh's points, where the correction is interpolated. The numerical error is about ±0.06 eV, mostly from the basis.", "Spin–orbit coupling narrows r²SCAN's gap by 0.03 eV, and with its effect on each edge G₀W₀ would give about 2.46 eV."], "on_the_method": {"caveats": ["An edge lies between the mesh's points, where the correction is interpolated. The numerical error is about ±0.06 eV, mostly from the basis."], "uncertainty_of_the_calculation": {"band gap": "0.06 eV"}}}, "run_times": {"this_calculation": ["G₀W₀@r²SCAN quasiparticle energies with their ground state, 2 runs (20 atoms): 30 s (6 k-points, 1,342 bands, 100 eV screening cutoff) and 54 s (2 k-points, 2,713 bands, 165 eV screening cutoff) on 16 vCPUs (AMD EPYC).", "G₀W₀@r²SCAN quasiparticle energies with their ground state, 2 runs (20 atoms): 37 s (12 k-points, 1,342 bands, 100 eV screening cutoff) and 2.2 min (2 k-points, 5,221 bands, 260 eV screening cutoff) on 60 vCPUs (AMD EPYC).", "G₀W₀@r²SCAN quasiparticle energies with their ground state, 2 runs (20 atoms, 2 k-points): 36 s (1,342 bands, 100 eV screening cutoff) and 52 s (1,450 bands, 105 eV screening cutoff) on 4 vCPUs (AMD EPYC).", "r²SCAN+rVV10 single point with band energies, 2 runs (20 atoms, 18 k-points): 6 s (bands at 5 k-points) and 19 s (bands at 7 k-points) on 16 vCPUs.", "r²SCAN single point (20 atoms, 18 k-points): 13 s on 4 vCPUs (AMD EPYC).", "r²SCAN single point (20 atoms, 90 k-points): 65 s on 16 vCPUs (Intel Xeon).", "r²SCAN single point with band energies, 3 runs (20 atoms, 18 k-points): from 22 s (bands at 88 k-points) to 29 s (bands at 105 k-points) on 16 vCPUs (AMD EPYC), summing to 78 s.", "r²SCAN single point with band energies (20 atoms, 18 k-points, bands at 5 k-points): 13 s on 4 vCPUs (AMD EPYC).", "r²SCAN+SOC single point with band energies (20 atoms, 18 k-points, with a search for the band edges over many further k-points): 32 s on 16 vCPUs (AMD EPYC).", "Together these used 4.2 vCPU-hours."]}}